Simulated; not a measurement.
{"formula": "LaYCu2Ge2", "space_group": "P-3m1", "property": "Bader charges", "method": {"name": "r²SCAN, with Bader's analysis of the density", "program": "our DFT code", "known_error": "In our tests on over 100 crystals, our DFT code's and VASP's mean charges of an element differed by 0.01 e in the median, and by about 0.3 e at most, in perchlorates, where our DFT code's match a calculation with all the electrons."}, "notes": ["A Bader charge is not an oxidation state: in a salt it's usually smaller, and in an alloy it also counts how the atoms share the space.", "Our own script averages the atoms' charges, and gives any maximum of the density on a bond between two like atoms of a non-metal or metalloid to those atoms.", "Electrons between the atoms, as in an electride, count as an atom's unless the density has a maximum there."], "structure": {"cell": {"a": 4.245, "c": 7.882}, "sites": [["La", "1a", 0, 0, 0], ["Y", "1b", 0, 0, 0.5], ["Cu", "2d", "1/3", "2/3", 0.2737], ["Ge", "2d", "1/3", "2/3", 0.7367]], "relaxed_in": "r²SCAN", "starting_structure": "a calculated one from the Alexandria database"}, "values": {"mean_charges_e": {"La": 1.54, "Y": 1.75, "Cu": -0.45, "Ge": -1.19}, "mean_basin_volumes_Å3": {"La": 22.6, "Y": 15.4, "Cu": 17.4, "Ge": 25.1}}, "ground_state": {"method": "r²SCAN", "program": "our DFT code", "energy_above_hull_meV_per_atom": 0, "magnetic_order": "none"}, "run_times": {"this_property": ["Our DFT code, r²SCAN single point with Bader charges (6 atoms, 972 k-points): 25 s on 4 vCPUs (AMD EPYC)."]}}